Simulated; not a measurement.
{"formula": "KRaSiO3(OH)", "space_group": "P2_1", "property": "electric field gradients and quadrupole couplings", "method": {"name": "r²SCAN", "program": "dft", "known_error": "In our tests on 74 crystals, 83 quadrupole couplings of various elements lay typically 10% from the measured ones, and within 25% four times in five, though small ones can be far off."}, "notes": ["The gradients are for atoms at rest. Vzz is the tensor's principal value of largest size. A coupling is the size of eQVzz/h, for the isotope's tabulated quadrupole moment Q (Stone, IAEA, INDC(NDS)-0833, 2021). A site's number counts its element's sites in the structure's order.", "We haven't compared a gradient at Ra with measurement, so the known error doesn't cover it.", "Our tests had no ²H. Where water or a CH₃, NH₃ or NH₄ group turns, a measured coupling is an average, and can be far smaller.", "The values leave out spin–orbit coupling.", "The remaining notes are on the crystal's structure and ground state.", "Nearly all the compounds of Ra from which the hull is built are copies of like elements' compounds, so a missing competing phase is likelier than usual.", "The gap in r²SCAN is typically 20 to 30% too narrow, by our tests."], "values": {"sites": {"K": {"Vzz_1e21_V_per_m2": -1.78, "asymmetry": 0.58, "Vzz_axis": "at 15° to its shortest bond (to O)", "isotope": "39K", "quadrupole_coupling_size_MHz": 2.59, "highest_NQR_line_MHz": 1.37}, "Ra": {"Vzz_1e21_V_per_m2": -27.0, "asymmetry": 0.28}, "H": {"Vzz_1e21_V_per_m2": 2.69, "asymmetry": 0.08, "isotope": "2H", "quadrupole_coupling_size_MHz": 0.186, "highest_NQR_line_MHz": 0.143}, "Si": {"Vzz_1e21_V_per_m2": 3.86, "asymmetry": 0.37}, "O1": {"Vzz_1e21_V_per_m2": 4.72, "asymmetry": 0.11, "isotope": "17O", "quadrupole_coupling_size_MHz": 2.92, "highest_NQR_line_MHz": 0.875}, "O2": {"Vzz_1e21_V_per_m2": 4.03, "asymmetry": 0.3, "isotope": "17O", "quadrupole_coupling_size_MHz": 2.5, "highest_NQR_line_MHz": 0.736}, "O3": {"Vzz_1e21_V_per_m2": 10.4, "asymmetry": 0.57, "isotope": "17O", "quadrupole_coupling_size_MHz": 6.41, "highest_NQR_line_MHz": 1.82}, "O4": {"Vzz_1e21_V_per_m2": 3.83, "asymmetry": 0.45, "isotope": "17O", "quadrupole_coupling_size_MHz": 2.37, "highest_NQR_line_MHz": 0.686}}}, "structure": {"cell": {"a": 5.974, "b": 8.271, "c": 5.876, "beta": 118.66}, "sites": [["K", "2a", 0.1941, 0, 0.3745], ["Ra", "2a", 0.4928, 0.7445, 0.026], ["H", "2a", 0.0706, 0.7069, 0.4881], ["Si", "2a", 0.1196, 0.4752, 0.2915], ["O", "2a", 0.143, 0.3213, 0.4757], ["O", "2a", 0.1764, 0.0053, 0.9211], ["O", "2a", 0.212, 0.6434, 0.4864], ["O", "2a", 0.3107, 0.4683, 0.1695]], "relaxed_in": "r²SCAN", "starting_structure": "a guess, made by putting other elements into another crystal's structure, with its cell estimated from like compounds, by learned potentials and a fit to DFT's volumes"}, "ground_state": {"method": "r²SCAN", "program": "dft", "energy_above_hull_meV_per_atom": 25, "magnetic_order": "none"}, "run_times": {"this_property": ["r²SCAN single point with electric field gradients (16 atoms, 144 k-points): 13 s on 16 vCPUs (Intel Xeon)."]}}